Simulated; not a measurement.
{"molecule": "Cu(OMe)", "what": "How methoxocopper ionises, takes up an electron and breaks into ions, in the gas", "formula": "CH3CuO", "ligands": {"OMe": "methoxo"}, "about": "Each species is calculated as one molecule in vacuum, in its lowest form found. Molecules are chosen to fill series, and some have never been made.", "series": ["The ions of M(OMe), in the gas", "The ions of CuX, in the gas", "Ions by the loss of OMe from M(OMe), in the gas", "Ions by the loss of X from CuX, in the gas"], "method": {"program": "PySCF 2.15.1, with density fitting. Our own code converges most of its orbitals, by direct minimisation, moves the atoms, and does some of its sums in a faster order.", "structures": "Relaxed in ωB97X-D3(BJ) and def2-TZVP (def2-SVP on C and H past 12 atoms), with core potentials beyond Kr, and with diffuse s and p functions for an anion. Differences of its forces gave the harmonic vibrations. Hirshfeld's charges and spins rest on spherical, spin-restricted Hartree–Fock atoms in their ground configurations, with fractional fillings.", "search": "A neutral's shapes, conformers and spins were searched with the learned potential OrbMol-v2, and then with DFT. Each ion was relaxed in its likely spins, first in def2-SVP, from the neutral's structure, from forms that the potential proposed and, with up to 8 atoms, from stretched and bent ones. It's the lowest form that any start reached, even if its bonds changed. Other isomers weren't searched for, and may lie lower.", "energies": "Differences of single points on those structures, with all electrons and scalar relativity (X2C), in x2c-TZVPPall with diffuse s, p and d functions (on H, x2c-TZVPall with a diffuse s). Each electronic state is the lowest found in ωB97X-D3(BJ), and the other methods start from it. Open shells are unrestricted, and so is a singlet where that was found to lower it. The main method is ωB97M-V, whose VV10 term is added after convergence, and B2GP-PLYP is a double hybrid. Each species has the spin that is lowest in ωB97M-V, unless all three other functionals put another lower. PBE0, and r²SCAN more so, tend to spread a hole or an extra electron too widely, which makes such ions too stable. An anion counts only if it holds its electron, in ωB97M-V and at its own structure, since the energy of one that doesn't depends on the basis.", "CCSD(T)": "On BHandHLYP's determinant of the same state, in x2c-QZVPPall with diffuse s to f functions (on H, x2c-TZVPPall with diffuse s and p). The empty orbitals are cut to the natural ones with fillings over about 10⁻⁴, and MP2 adds the rest. The valence is correlated, with the outer core of groups 1 to 12 and the filled d shell of groups 13 and 14. It isn't extrapolated to a complete basis.", "shared_terms": "Every method's value includes the same spin–orbit shift, from two-component X2C with Boettger's screening, in a split-valence basis, with 30% exact and 70% non-collinear Slater exchange, whose spin part is scaled where a transition metal's spin would otherwise change. In tests that scaling itself lowered a state by up to 0.14 eV (2% of an ionisation energy), and which states had it isn't recorded. The shift can also miss much of a degenerate level's lowering, which matters most in small radicals of heavy metals. Adiabatic values and thresholds are for 0 K, with the same unscaled zero-point energies. Vertical ones have none. An affinity is positive where the anion lies below the neutral.", "neutrals_whose_search_was_refined_in_PBE0-D3(BJ)_in_dft": ["Cu(OMe)", "OCH3"]}, "checks_against_measurements": ["On 24 measured vertical ionisation energies of transition metals' compounds (d⁰ and d¹⁰ halides and oxides, metallocenes and two carbonyls), ωB97M-V is off by a mean of 0.22 eV (2.3%), which passes the limit of 5% that was set beforehand, as do its trends. It had no case like this one, so this counts as unchecked.", "On 23 measured adiabatic ionisation energies of transition metals' compounds (small oxides, carbonyls, Cp compounds and three monofluorides), ωB97M-V is off by a mean of 0.22 eV (2.9%), which passes the limit of 5% that was set beforehand, as do its trends. It had no case like this one, so this counts as unchecked.", "On 36 measured adiabatic electron affinities of transition metals' compounds (mostly oxides and carbonyls, with only two halides), ωB97M-V is off by a mean of 0.20 eV (9.8%), which passes the limit of 12% that was set beforehand, as do its trends. It had no case like this one, so this counts as unchecked.", "On 14 measured vertical detachment energies (two thirds of them of metal halides' closed-shell anions), ωB97M-V is off by a mean of 0.13 eV (2.7%), but that is too few to judge. It gave no value for 1 more. Its mean signed error is -2.0%, and its largest is 0.22 eV. Its differences between related molecules are 17% off, and 5 of the 5 that are clearly not zero have the right sign. The other methods' mean errors are PBE0-D3(BJ) 11.1% on 14, r²SCAN-D4 15.0% on 14, B2GP-PLYP-D3(BJ) 5.4% on 14, CCSD(T) 1.2% on 14.", "On 16 measured thresholds of dissociative ionisation (of halomethanes, three hydrides and three carbonyls), ωB97M-V is off by a mean of 0.25 eV (2.1%), which passes the limit of 3% that was set beforehand, as do its trends. It had no case like this one, so this counts as unchecked.", "Vertical affinities and the other thresholds have no check of their own."], "check_of_the_search": "120 of these molecules, of up to 25 atoms, were drawn at random and calculated again from other starts, with twice the search. Of 63 main-group ones, 59 kept their ionisation energies and adiabatic affinity within 0.05 eV (about 0.5% of an ionisation energy), and in 1 a value changed by over 0.2 eV or only one search found the ion. Of 57 with a transition metal, 54 kept their ionisation energies and adiabatic affinity within 0.05 eV (about 0.5% of an ionisation energy), and in none a value changed by over 0.2 eV or only one search found the ion.", "check_in_a_second_code": "Psi4 1.11 repeated ωB97M-V's single points for 56 small molecules drawn at random, from its own first guess and with no search for the electronic state. Of 99 adiabatic ionisation energies and affinities, 88 agree within 0.02 eV (about 0.2% of an ionisation energy, or 1% of an affinity), and 9 differ by over 0.1 eV. In 8 of those Psi4's total energies are the higher, as they would be if it stopped in a higher state. The median difference is 0.3 meV. ", "ionisation": {"vertical_ionisation_energy": {"eV": {"ωB97M-V": 8.46, "PBE0-D3(BJ)": 8.37, "r²SCAN-D4": 8.34, "B2GP-PLYP-D3(BJ)": 8.65, "CCSD(T)": 8.61}, "agreement": "They agree on its sign, and span 0.31 eV (4% of ωB97M-V's).", "of_which_eV": {"spin–orbit": 0.0}}, "adiabatic_ionisation_energy": {"eV": {"ωB97M-V": 8.27, "PBE0-D3(BJ)": 8.21, "r²SCAN-D4": 8.27, "B2GP-PLYP-D3(BJ)": 8.45, "CCSD(T)": 8.45}, "agreement": "They agree on its sign, and span 0.24 eV (3% of ωB97M-V's).", "of_which_eV": {"zero-point": -0.06, "spin–orbit": 0.0}}, "the_ion's_relaxation_from_the_neutral's_structure_in_ωB97M-V_eV": -0.13, "the_orbital_that_is_emptied_in_ωB97M-V": {"percent_on": {"O 2p": 71, "Cu 3d": 13, "H 1s": 11}, "rms_radius_Å": 1.4, "without_that_electron_it_is_a": "doublet"}}, "attachment": {"vertical_electron_affinity": {"eV": {"ωB97M-V": 0.92, "PBE0-D3(BJ)": 1.04, "r²SCAN-D4": 1.2, "B2GP-PLYP-D3(BJ)": 0.98, "CCSD(T)": 1.01}, "agreement": "They agree on its sign, and span 0.28 eV (30% of ωB97M-V's).", "of_which_eV": {"spin–orbit": 0.0}}, "adiabatic_electron_affinity": {"eV": {"ωB97M-V": 1.0, "PBE0-D3(BJ)": 1.11, "r²SCAN-D4": 1.24, "B2GP-PLYP-D3(BJ)": 1.02, "CCSD(T)": 1.04}, "agreement": "They agree on its sign, and span 0.24 eV (24% of ωB97M-V's).", "of_which_eV": {"zero-point": 0.04, "spin–orbit": 0.0}}, "anion's_vertical_detachment_energy": {"eV": {"ωB97M-V": 1.09, "PBE0-D3(BJ)": 1.19, "r²SCAN-D4": 1.36, "B2GP-PLYP-D3(BJ)": 1.14, "CCSD(T)": 1.16}, "agreement": "They agree on its sign, and span 0.27 eV (25% of ωB97M-V's).", "of_which_eV": {"spin–orbit": 0.0}}, "the_ion's_relaxation_from_the_neutral's_structure_in_ωB97M-V_eV": -0.04, "the_extra_electron's_orbital_in_the_relaxed_anion_in_ωB97M-V": {"percent_on": {"Cu 4s": 69, "O 2p": 8, "Cu 3d": 5, "beyond the free atoms' filled and partly filled shells": 15}, "rms_radius_Å": 2.3, "without_that_electron_it_is_a": "singlet"}}, "breaking": {"a_threshold_is": "The least energy that an electron has to bring, for two parts at rest in their lowest forms. An ion can appear later than that, since no barrier or rate of breaking is calculated, and attachment happens only at the molecule's resonances, which aren't calculated either. A negative threshold means that the step gives out energy. To break a bond into neutrals or an ion pair, an electron usually has to excite the molecule first, which can take several eV more than the energy given. Only the breaks that are listed were calculated, and another, such as one within a ligand or the loss of H2 or HX, may need less.", "breaks": [{"parts": [{"species": "Cu", "name": "copper atom", "spins": {"Cu": "doublet", "Cu⁺": "singlet", "Cu⁻": "singlet"}, "in_ωB97M-V_eV": {"adiabatic ionisation energy": 7.7, "adiabatic electron affinity": 1.09}}, {"species": "OCH3", "name": "methoxy radical", "spins": {"OCH3": "doublet", "OCH3⁺": "singlet", "OCH3⁻": "singlet"}, "in_ωB97M-V_eV": {"adiabatic ionisation energy, to OCH3⁺ (rearranged)": 7.17, "adiabatic electron affinity": 1.46}, "notes": ["OCH3⁺ has 1 stretched or broken C–H bond (1.89 Å) and 1 new O–H contact at a bonding distance (0.98 Å).", "In the search's def2-SVP, the lowest form with the neutral's bonds is a triplet 3.5 eV higher, which may not be a minimum."]}], "thresholds": [{"bond dissociation energy at 0 K": "Cu(OMe) → Cu + OCH3", "eV": {"ωB97M-V": 2.46, "PBE0-D3(BJ)": 2.23, "r²SCAN-D4": 2.45, "B2GP-PLYP-D3(BJ)": 2.5, "CCSD(T)": 2.66}, "agreement": "They agree on its sign, and span 0.43 eV (17% of ωB97M-V's).", "of_which_eV": {"zero-point": -0.11, "spin–orbit": 0.0}}, {"dissociative ionisation": "e⁻ + Cu(OMe) → Cu⁺ + OCH3 + 2 e⁻", "eV": {"ωB97M-V": 10.16, "PBE0-D3(BJ)": 10.22, "r²SCAN-D4": 10.73, "B2GP-PLYP-D3(BJ)": 10.33, "CCSD(T)": 10.4}, "agreement": "They agree on its sign, and span 0.57 eV (6% of ωB97M-V's).", "of_which_eV": {"zero-point": -0.11, "spin–orbit": 0.0}, "dissociation_energy_of_Cu(OMe)⁺_into_these_in_ωB97M-V_eV": 1.88}, {"dissociative ionisation": "e⁻ + Cu(OMe) → Cu + OCH3⁺ (rearranged) + 2 e⁻", "eV": {"ωB97M-V": 9.64, "PBE0-D3(BJ)": 9.6, "r²SCAN-D4": 9.89, "B2GP-PLYP-D3(BJ)": 9.67, "CCSD(T)": 9.8}, "agreement": "They agree on its sign, and span 0.29 eV (3% of ωB97M-V's).", "of_which_eV": {"zero-point": 0.0, "spin–orbit": 0.0}, "dissociation_energy_of_Cu(OMe)⁺_into_these_in_ωB97M-V_eV": 1.36}, {"dissociative attachment": "e⁻ + Cu(OMe) → Cu⁻ + OCH3", "eV": {"ωB97M-V": 1.37, "PBE0-D3(BJ)": 1.14, "r²SCAN-D4": 1.21, "B2GP-PLYP-D3(BJ)": 1.44, "CCSD(T)": 1.42}, "agreement": "They agree on its sign, and span 0.30 eV (22% of ωB97M-V's).", "of_which_eV": {"zero-point": -0.11, "spin–orbit": 0.0}, "dissociation_energy_of_Cu(OMe)⁻_into_these_in_ωB97M-V_eV": 2.37}, {"dissociative attachment": "e⁻ + Cu(OMe) → Cu + OCH3⁻", "eV": {"ωB97M-V": 1.0, "PBE0-D3(BJ)": 0.86, "r²SCAN-D4": 1.06, "B2GP-PLYP-D3(BJ)": 1.0, "CCSD(T)": 1.12}, "agreement": "They agree on its sign, and span 0.26 eV (26% of ωB97M-V's).", "of_which_eV": {"zero-point": -0.14, "spin–orbit": 0.0}, "dissociation_energy_of_Cu(OMe)⁻_into_these_in_ωB97M-V_eV": 2.0}, {"ion pair": "e⁻ + Cu(OMe) → Cu⁻ + OCH3⁺ (rearranged) + e⁻", "eV": {"ωB97M-V": 8.55, "PBE0-D3(BJ)": 8.51, "r²SCAN-D4": 8.65, "B2GP-PLYP-D3(BJ)": 8.61, "CCSD(T)": 8.57}, "agreement": "They agree on its sign, and span 0.14 eV (2% of ωB97M-V's).", "of_which_eV": {"zero-point": 0.0, "spin–orbit": 0.0}}]}], "notes": ["In ωB97M-V the lowest dissociative ionisation here is e⁻ + Cu(OMe) → Cu + OCH3⁺ (rearranged) + 2 e⁻, at 9.64 eV. It's the lowest in the other methods too.", "Of the thresholds given, the lowest whose ion keeps its own bonds is e⁻ + Cu(OMe) → Cu⁺ + OCH3 + 2 e⁻, at 10.16 eV.", "In ωB97M-V the lowest dissociative attachment here is e⁻ + Cu(OMe) → Cu + OCH3⁻, at 1.00 eV. It's the lowest in the other methods too."]}, "structures": [{"species": "Cu(OMe)", "spin": "singlet", "in_ωB97X-D3(BJ)": {"parts": [{"part": "Cu", "count": 1, "Hirshfeld_charge_e": 0.44}, {"part": "OMe", "count": 1, "distances_Å": {"Cu–O": 1.793}, "Hirshfeld_charge_e": -0.44}], "zero_point_energy_eV": 1.107, "harmonic_wavenumbers_cm⁻¹": "122 200 555 1126 1172 1195 1484 1498 1508 2964 3002 3032", "atoms_Å": "Cu 0.000 0.000 0.000; C 0.473 1.273 -2.432; O 0.992 0.452 -1.424; H 0.191 2.275 -2.073; H 1.244 1.413 -3.203; H -0.409 0.843 -2.932"}}, {"species": "Cu(OMe)⁺", "spin": "doublet", "⟨S²⟩_in_ωB97M-V": 0.76, "spins_relaxed": ["doublet", "quartet"], "starts_relaxed": {"by the learned potential": 18, "by DFT": 4}, "in_ωB97X-D3(BJ)": {"parts": [{"part": "Cu", "count": 1, "Hirshfeld_charge_e": 0.77, "Hirshfeld_spin": 0.08}, {"part": "OMe", "count": 1, "distances_Å": {"Cu–O": 1.878}, "Hirshfeld_charge_e": 0.23, "Hirshfeld_spin": 0.92}], "zero_point_energy_eV": 1.049, "harmonic_wavenumbers_cm⁻¹": "65 159 364 889 985 1180 1329 1365 1497 2953 2980 3164", "atoms_Å": "Cu 0.000 0.000 0.000; C 0.176 1.188 -2.750; O 0.309 0.160 -1.845; H -0.168 2.131 -2.325; H 1.147 1.288 -3.268; H -0.497 0.820 -3.547"}}, {"species": "Cu(OMe)⁻", "spin": "doublet", "⟨S²⟩_in_ωB97M-V": 0.76, "starts_relaxed": {"by the learned potential": 14, "by DFT": 3}, "in_ωB97X-D3(BJ)": {"parts": [{"part": "Cu", "count": 1, "Hirshfeld_charge_e": -0.37, "Hirshfeld_spin": 0.93}, {"part": "OMe", "count": 1, "distances_Å": {"Cu–O": 1.888}, "Hirshfeld_charge_e": -0.63, "Hirshfeld_spin": 0.07}], "zero_point_energy_eV": 1.07, "harmonic_wavenumbers_cm⁻¹": "80 168 432 1141 1172 1193 1472 1486 1496 2869 2876 2882", "atoms_Å": "Cu 0.000 0.000 0.000; C 0.501 1.301 -2.497; O 1.019 0.488 -1.513; H 0.206 2.310 -2.139; H 1.243 1.471 -3.306; H -0.400 0.885 -2.996"}}], "run_times": ["ωB97X-D3(BJ) relaxations of a neutral species, with its vibrations, and its single points in four functionals and with spin–orbit coupling, and its ions at that structure, its Hartree–Fock orbitals and its dipole in small fields, in PySCF, 3 runs (1 to 6 atoms): 34 to 223 s each on 4 vCPUs (AMD EPYC).", "CCSD(T) in a quadruple-zeta basis, in PySCF, 6 runs (6 atoms): 77 to 441 s each on 8 vCPUs (AMD EPYC).", "search over the ions' shapes, conformers and spins, with the learned potential OrbMol-v2, 2 runs (5 to 6 atoms): 29 to 34 s each on 4 vCPUs (AMD EPYC).", "ωB97X-D3(BJ) relaxations of a cation, with its vibrations, and its single points in four functionals and with spin–orbit coupling, in PySCF, 3 runs (1 to 6 atoms): 14 to 251 s each on 4 vCPUs (AMD EPYC).", "ωB97X-D3(BJ) relaxations of an anion, with its vibrations, and its single points in four functionals and with spin–orbit coupling, in PySCF, 3 runs (1 to 6 atoms): 33 to 321 s each on 4 vCPUs (AMD EPYC).", "CCSD(T) in a quadruple-zeta basis, in PySCF, 6 runs (1 to 5 atoms): 11 to 32 s each on 4 vCPUs (AMD EPYC)."]}